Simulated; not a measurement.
{"series": "Permittivity and gap: perovskite ATiO₃ with 1 Al for Ti and 1 interstitial H in 8 formula units, in the lowest arrangement found, stress-free", "what_changes": "A", "about": "These values are gathered from the members' own records, and the series may have further members that aren't given here. A pair of members is compared in the methods that have both. The methods disagree on it if two put it in opposite orders, each by more than any stated margin, and it's otherwise too close to tell if one is within that margin. Signs are counted likewise. A percentage is null where the mean size is within the margin. Agreement between methods doesn't show that they're right.", "quantities": [{"quantity": "1000 over the mean static permittivity", "methods_and_checks": [{"for": ["Ba"], "about": "DFT in VASP at 0 K, in small ordered cells, from structures that the learned potential PET-MAD proposed. Each functional has its own relaxations. A ferroelectric cell's permittivity is that of one frozen domain. So a dopant or strain that makes it more polar can lower it here, and yet raise it at room temperature, by bringing the Curie point nearer. No such permittivity has a check against measurements. Of the checks against measurements that bear on such cells, r²SCAN+rVV10 passed 2 and missed 3, as the members' records say. It missed the check of changes with doping and alloying. A doped cell is one arrangement in one shape of cell, either of which can decide the sign of a change."}, {"for": ["Ca"], "about": "DFT in VASP at 0 K, in small ordered cells, from structures that the learned potential PET-MAD proposed. Each functional has its own relaxations. A ferroelectric cell's permittivity is that of one frozen domain. So a dopant or strain that makes it more polar can lower it here, and yet raise it at room temperature, by bringing the Curie point nearer. No such permittivity has a check against measurements. Of the checks against measurements that bear on such cells, r²SCAN+rVV10 passed 2 and missed 3, as the members' records say. It missed the check of changes with doping and alloying. A doped cell is one arrangement in one shape of cell, either of which can decide the sign of a change. Undoped CaTiO₃'s permittivity in r²SCAN+rVV10 is about 290 to 590 along its axes, against a measured 170 at room temperature (quoted by Železný and others)."}, {"for": ["Sr"], "about": "DFT in VASP at 0 K, in small ordered cells, from structures that the learned potential PET-MAD proposed. Each functional has its own relaxations. A ferroelectric cell's permittivity is that of one frozen domain. So a dopant or strain that makes it more polar can lower it here, and yet raise it at room temperature, by bringing the Curie point nearer. No such permittivity has a check against measurements. Of the checks against measurements that bear on such cells, r²SCAN+rVV10 passed 2 and missed 3, as the members' records say. It missed the check of changes with doping and alloying. A doped cell is one arrangement in one shape of cell, either of which can decide the sign of a change. Undoped SrTiO₃ is slightly ferroelectric here in r²SCAN+rVV10 and PBEsol, but not in the LDA, so a change that undoes this can raise its permittivity. The real crystal isn't polar even when cold, because of its ions' quantum motion, which is left out here."}], "members": [{"member": "Ba", "note": "By formal charges, its ions' shifts give a polarisation in µC/cm² of 20.3 in r²SCAN+rVV10, 19.9 in PBEsol and 15.7 in the LDA. Its own record lists a doubt.", "r²SCAN+rVV10": 9.8, "PBEsol": 9.9, "LDA": 10.1}, {"member": "Ca", "note": "By formal charges, its ions' shifts give a polarisation in µC/cm² of 5.3 in r²SCAN+rVV10, 6.3 in PBEsol and 4.9 in the LDA. Its own record lists a doubt.", "r²SCAN+rVV10": 7.3, "PBEsol": 5.9, "LDA": 10.5}, {"member": "Sr", "note": "By formal charges, its ions' shifts give a polarisation in µC/cm² of 9.5 in r²SCAN+rVV10, 11.5 in PBEsol and 7.7 in the LDA. Its own record lists a doubt.", "r²SCAN+rVV10": 3.9, "PBEsol": 2.9, "LDA": 6.7}], "agreement": {"margin": 0.3, "all methods": {"on_each_member's_sign": {"agree": 3, "disagree": 0}, "on_each_pair's_order": {"agree": 2, "disagree": 1}}, "PBEsol against r²SCAN+rVV10": {"on_each_member's_sign": {"agree": 3, "disagree": 0}, "on_each_pair's_order": {"agree": 3, "disagree": 0}, "mean_difference": -0.767, "mean_absolute_difference_as_percent_of_the_mean_size": 11.9, "mean_absolute_difference_in_changes_between_members_as_percent_of_their_mean_size": 25.4}, "LDA against r²SCAN+rVV10": {"on_each_member's_sign": {"agree": 3, "disagree": 0}, "on_each_pair's_order": {"agree": 2, "disagree": 1}, "mean_difference": 2.1, "mean_absolute_difference_as_percent_of_the_mean_size": 30.0, "mean_absolute_difference_in_changes_between_members_as_percent_of_their_mean_size": 49.2}}}, {"quantity": "the permittivity between fields of ±1 MV/cm along the most polarisable axis", "methods_and_checks": ["DFT in VASP at 0 K, in small ordered cells, from structures that the learned potential PET-MAD proposed. Each functional has its own relaxations. Of the checks against measurements that bear on such cells, r²SCAN+rVV10 passed none and missed 1, as the members' records say. A doped cell is one arrangement in one shape of cell, either of which can decide the sign of a change."], "members": [{"member": "Ba", "note": "Its own record lists a doubt.", "r²SCAN+rVV10": 135.0, "PBEsol": 133.0, "LDA": 121.0}, {"member": "Ca", "note": "Its own record lists a doubt.", "r²SCAN+rVV10": 112.0, "PBEsol": 122.0, "LDA": 88.9}, {"member": "Sr", "note": "Its own record lists a doubt.", "r²SCAN+rVV10": 154.0, "PBEsol": 171.0, "LDA": 131.0}], "agreement": {"margin": 3.9, "all methods": {"on_each_member's_sign": {"agree": 3, "disagree": 0}, "on_each_pair's_order": {"agree": 3, "disagree": 0}}, "PBEsol against r²SCAN+rVV10": {"on_each_member's_sign": {"agree": 3, "disagree": 0}, "on_each_pair's_order": {"agree": 3, "disagree": 0}, "mean_difference": 8.33, "mean_absolute_difference_as_percent_of_the_mean_size": 7.2, "mean_absolute_difference_in_changes_between_members_as_percent_of_their_mean_size": 45.2}, "LDA against r²SCAN+rVV10": {"on_each_member's_sign": {"agree": 3, "disagree": 0}, "on_each_pair's_order": {"agree": 3, "disagree": 0}, "mean_difference": -20.0, "mean_absolute_difference_as_percent_of_the_mean_size": 15.0, "mean_absolute_difference_in_changes_between_members_as_percent_of_their_mean_size": 21.7}}}, {"quantity": "the gap, in eV", "methods_and_checks": ["DFT in VASP at 0 K, in small ordered cells, from structures that the learned potential PET-MAD proposed. Each functional has its own relaxations, but for the hybrids and any G₀W₀, which are on the r²SCAN+rVV10 structures. Of the checks against measurements that bear on such cells, HSE06 passed 1 and missed none, as the members' records say. A doped cell is one arrangement in one shape of cell, either of which can decide the sign of a change."], "members": [{"member": "Ba", "note": "Its own record lists a doubt.", "r²SCAN+rVV10": 2.37, "PBEsol": 1.99, "LDA": 1.85, "HSE06": 3.49, "dielectric-dependent hybrid": 3.57}, {"member": "Ca", "note": "Its own record lists a doubt.", "r²SCAN+rVV10": 2.77, "PBEsol": 2.42, "LDA": 2.45, "HSE06": 3.95, "dielectric-dependent hybrid": 3.98}, {"member": "Sr", "note": "Its own record lists a doubt.", "r²SCAN+rVV10": 2.19, "PBEsol": 1.85, "LDA": 1.84, "HSE06": 3.31, "dielectric-dependent hybrid": 3.36}], "agreement": {"margin": 0.02, "all methods": {"on_each_member's_sign": {"agree": 3, "disagree": 0}, "on_each_pair's_order": {"agree": 2, "disagree": 0, "too_close_to_tell": 1}}, "PBEsol against r²SCAN+rVV10": {"on_each_member's_sign": {"agree": 3, "disagree": 0}, "on_each_pair's_order": {"agree": 3, "disagree": 0}, "mean_difference": -0.357, "mean_absolute_difference_as_percent_of_the_mean_size": 14.6, "mean_absolute_difference_in_changes_between_members_as_percent_of_their_mean_size": 6.9}, "LDA against r²SCAN+rVV10": {"on_each_member's_sign": {"agree": 3, "disagree": 0}, "on_each_pair's_order": {"agree": 2, "disagree": 0, "too_close_to_tell": 1}, "mean_difference": -0.397, "mean_absolute_difference_as_percent_of_the_mean_size": 16.2, "mean_absolute_difference_in_changes_between_members_as_percent_of_their_mean_size": 34.5}, "HSE06 against r²SCAN+rVV10": {"on_each_member's_sign": {"agree": 3, "disagree": 0}, "on_each_pair's_order": {"agree": 3, "disagree": 0}, "mean_difference": 1.14, "mean_absolute_difference_as_percent_of_the_mean_size": 46.7, "mean_absolute_difference_in_changes_between_members_as_percent_of_their_mean_size": 10.3}, "dielectric-dependent hybrid against r²SCAN+rVV10": {"on_each_member's_sign": {"agree": 3, "disagree": 0}, "on_each_pair's_order": {"agree": 3, "disagree": 0}, "mean_difference": 1.19, "mean_absolute_difference_as_percent_of_the_mean_size": 48.8, "mean_absolute_difference_in_changes_between_members_as_percent_of_their_mean_size": 6.9}}}]}